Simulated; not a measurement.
{"formula": "YZnB5O10", "space_group": "P2_1/c", "property": "Bader charges", "method": {"name": "r²SCAN, with Bader's analysis of the density", "program": "our DFT code", "known_error": "In our tests on over 100 crystals, our DFT code's and VASP's mean charges of an element differed by 0.01 e in the median, and by about 0.3 e at most, in perchlorates, where our DFT code's match a calculation with all the electrons."}, "notes": ["Sites are numbered by element in the order of the structure's list, and are given only where an element's atoms differ by 0.05 e or more.", "A Bader charge is not an oxidation state: in a salt it's usually smaller, and in an alloy it also counts how the atoms share the space.", "Our own script averages the atoms' charges, and gives any maximum of the density on a bond between two like atoms of a non-metal or metalloid to those atoms.", "The remaining notes are on the crystal's structure and ground state.", "The gap in r²SCAN is typically 20 to 30% too narrow, by our tests."], "structure": {"cell": {"a": 8.54, "b": 7.599, "c": 12.257, "beta": 130.39}, "sites": [["Y", "4e", 0.056, 0.1824, 0.2408], ["Zn", "4e", 0.4789, 0.5908, 0.8728], ["B", "4e", 0.085, 0.6756, 0.6034], ["B", "4e", 0.151, 0.6027, 0.9906], ["B", "4e", 0.28, 0.0315, 0.0573], ["B", "4e", 0.3366, 0.5734, 0.254], ["B", "4e", 0.4768, 0.1878, 0.9119], ["O", "4e", 0.0248, 0.732, 0.9769], ["O", "4e", 0.0967, 0.1086, 0.9212], ["O", "4e", 0.116, 0.5565, 0.871], ["O", "4e", 0.1865, 0.7021, 0.2249], ["O", "4e", 0.2349, 0.5308, 0.6506], ["O", "4e", 0.3056, 0.532, 0.1219], ["O", "4e", 0.3118, 0.0927, 0.801], ["O", "4e", 0.3286, 0.6249, 0.5094], ["O", "4e", 0.4225, 0.1521, 0.4303], ["O", "4e", 0.4577, 0.1483, 0.1396]], "relaxed_in": "r²SCAN", "starting_structure": "a calculated one from the Open Quantum Materials Database"}, "values": {"mean_charges_e": {"Y": 2.34, "Zn": 1.42, "B": 2.43, "O": -1.59}, "charges_of_unlike_sites_e": {"O1": -1.62, "O2": -1.61, "O3": -1.56, "O4": -1.6, "O5": -1.58, "O6": -1.59, "O7": -1.62, "O8": -1.63, "O9": -1.52, "O10": -1.59}, "mean_basin_volumes_Å3": {"Y": 12.2, "Zn": 9.3, "B": 1.3, "O": 12.4}}, "ground_state": {"method": "r²SCAN", "program": "our DFT code", "energy_above_hull_meV_per_atom": 0, "magnetic_order": "none"}, "run_times": {"this_property": ["Our DFT code, r²SCAN single point with Bader charges (68 atoms, 72 k-points): 71 s on 16 vCPUs (AMD EPYC)."]}}